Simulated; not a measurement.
{"formula": "Ce3MgAlS7", "space_group": "P6_3", "property": "a calculation that gave no result", "of": {"calculation": "the dielectric response"}, "method": {"name": "the dielectric response, for the crystal as relaxed in r²SCAN", "program": "dft"}, "notes": ["Perturbation theory here doesn't take r²SCAN with spin. So this calculation moves atoms for the vibrations and the Born charges, and takes the electronic permittivity from HSE06, or failing that from PBEsol. It also repeats the whole in PBEsol, for comparison.", "The remaining notes are on the crystal's structure and ground state.", "r²SCAN leaves the 4f electron of trivalent Ce at the Fermi level, which can make an insulator a metal. A partly filled 4f shell has several states in r²SCAN, and a calculation can end in one that is up to 0.1 eV per atom above the lowest.", "r²SCAN can choose the wrong magnetic order, or give one to a crystal that really has none."], "caution": "The crystal's structure or ground state is in some doubt; see the notes after the results.", "structure": {"cell": {"a": 10.133, "c": 6.116}, "sites": [["Ce", "6c", 0.1421, 0.3767, 0], ["Mg", "2a", 0, 0, 0.2965], ["Al", "2b", "1/3", "2/3", 0.42], ["S", "2b", "1/3", "2/3", 0.7839], ["S", "6c", 0.0918, 0.2361, 0.5537], ["S", "6c", 0.1008, 0.5809, 0.2723]], "relaxed_in": "r²SCAN", "starting_structure": "a calculated one from the Materials Project"}, "ground_state": {"method": "r²SCAN", "program": "dft", "energy_above_hull_meV_per_atom": 0, "magnetic_order": "ferromagnetic", "kind_of_order_is_decided_in_this_method": false}, "notes_on_the_results": {"notes": ["The electrons, or their response, did not reach self-consistency.", "The remaining notes are on the crystal's structure and ground state.", "The magnetic order is undecided, since the runs disagree on how the lowest states rank.", "Beside the open 4f shell of trivalent Ce, the gap in r²SCAN usually opens at the 4f levels, and one of this size was typically a third of HSE06's in our tests."]}, "run_times": {"this_calculation": ["r²SCAN finite-difference Γ-point phonons with their ground state, with its SCF unconverged, 2 runs (24 atoms, 45 k-points, spin-polarised): 5.3 to 7.8 min each on 16 vCPUs (Intel Xeon)."]}}